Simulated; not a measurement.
{"formula": "ZrTiW", "space_group": "Imma", "property": "electric field gradients and quadrupole couplings", "method": {"name": "r²SCAN", "program": "dft", "known_error": "In our tests on 74 crystals, 83 quadrupole couplings of various elements lay typically 10% from the measured ones, and within 25% four times in five, though small ones can be far off."}, "notes": ["The gradients are for atoms at rest. Vzz is the tensor's principal value of largest size. A coupling is the size of eQVzz/h, for the isotope's tabulated quadrupole moment Q (Stone, IAEA, INDC(NDS)-0833, 2021).", "Spin–orbit coupling is left out, which can move the gradients at and beside W. In our tests it moved some heavy elements' by next to nothing, and Bi's in Bi₂Se₃ by over half.", "We haven't compared a gradient at W with measurement, so the known error doesn't cover it."], "caution": "Some of these results are doubtful; see the notes after them.", "values": {"sites": {"Zr": {"Vzz_1e21_V_per_m2": 4.78, "asymmetry": 0.9, "isotope": "91Zr", "quadrupole_coupling_size_MHz": 20.4, "highest_NQR_line_MHz": 5.47}, "Ti": {"Vzz_1e21_V_per_m2": -2.78, "asymmetry": 0.83, "Vzz_axis": "at 30° to its shortest bond (to W)", "isotope": "49Ti", "quadrupole_coupling_size_MHz": 16.6, "highest_NQR_line_MHz": 3.3}, "W": {"Vzz_1e21_V_per_m2": 19.4, "asymmetry": 0.95}}}, "structure": {"cell": {"a": 5.21, "b": 5.672, "c": 7.555}, "sites": [["Zr", "4e", 0, 0.25, 0.6233], ["Ti", "4a", 0, 0, 0], ["W", "4c", 0.25, 0.25, 0.25]], "relaxed_in": "r²SCAN", "starting_structure": "a calculated one from the Alexandria database"}, "ground_state": {"method": "r²SCAN", "program": "dft", "energy_above_hull_meV_per_atom": 87, "magnetic_order": "none"}, "notes_on_the_results": {"notes": ["At Zr and W, a coarser mesh of k-points may change the gradient by up to a quarter, or by 0.04 × 10²¹ V/m² where it is small.", "Where the asymmetry is near 1, Vzz's sign and axis say little."]}, "run_times": {"this_property": ["r²SCAN single point with electric field gradients (6 atoms, 3,888 k-points): 13 s on 16 vCPUs (AMD EPYC).", "r²SCAN single point with electric field gradients (6 atoms, 12×12×12 k-mesh): 25 s on 4 vCPUs (AMD EPYC).", "Together these used 5.1 vCPU-minutes."]}}